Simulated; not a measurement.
{"formula": "Ba2CaRh", "space_group": "Immm", "property": "magnetic moments under pressure", "method": {"name": "r²SCAN+rVV10, from cells of slightly less and more volume with the shape and atoms relaxed, at 0 K", "program": "dft", "known_error": "In our tests of r²SCAN on three strongly magnetic metals, the net moment's fall with pressure was within 12% of the measured one in two of them, but three times too small in YFe₂, and in 29 crystals whose d ln m/d ln V was 1 or more, another meta-GGA found no magnetic order in half, and typically differed by a factor of two in the rest."}, "notes": ["Its molecules, chains or layers are only weakly bound to one another, so the modulus, and any slope per GPa, is rough."], "caution": "Some of these results are doubtful; see the notes after them.", "values": {"log_moment_slope_with_log_volume": null, "hydrostatic_bulk_modulus_GPa": 12.9}, "structure": {"cell": {"a": 4.491, "b": 5.701, "c": 13.022}, "sites": [["Ba", "4i", 0, 0, 0.347], ["Ca", "2a", 0, 0, 0], ["Rh", "2d", 0.5, 0, 0.5]], "relaxed_in": "r²SCAN+rVV10", "starting_structure": "a calculated one from the Alexandria database"}, "ground_state": {"method": "r²SCAN+rVV10", "program": "dft", "energy_above_hull_meV_per_atom": 24, "magnetic_order": "ferromagnetic", "kind_of_order_is_decided_in_this_method": false}, "notes_on_the_results": {"notes": ["With 2% less and more volume (steps of 0.02 in ln V), and the shape and atoms relaxed, in the same magnetic order, the pressure changes by +0.28 and −0.24 GPa, which is a bulk modulus of 12.9 GPa. Each 1% of volume changes a by 0.12%, b by 0.18% and c by 0.70%.", "The integral of the spin density's size, which is 0.08 μB per atom, changes by +14.37% when squeezed and by −46.56% when stretched. Those make no single slope, as where the spin state changes. The squeezed side alone gives a d ln m/d ln V of −7.18 and the stretched side −23.28, and neither counts as a result.", "The remaining notes are on the crystal's structure and ground state.", "The magnetic order is undecided, since no order with opposed spins was tried. DFT often gives a metal weak moments that the real one lacks, so this one's may not be real."]}, "run_times": {"this_property": ["r²SCAN+rVV10 relaxation in a fixed cell, 8 runs (4 atoms, 1,296 k-points, spin-polarised): from 22 s (2 steps) to 76 s (3 steps) on 16 vCPUs (AMD EPYC), summing to 6.2 min."]}}